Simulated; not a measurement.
{"formula": "CrFe6Al3", "space_group": "P2_1/m", "property": "relaxed structure and formation energy", "method": {"name": "r²SCAN", "program": "dft", "known_error": "On magnetic metals in our tests, it missed measured formation enthalpies by 0.08 eV per atom and volumes by 2% on average. Its competing phases and elements may have used any of our builds. Put on one zero, their energies agreed within 0.13 meV per atom in nine of ten, but about one magnetic run in fifty ended in another state."}, "notes": ["A learned potential took the relaxation's first steps, and DFT finished it. No distortion of lower symmetry was looked for, except any that an order of spins or orbitals brings, so the crystal may be unstable against one.", "The hull is built from a list of measured and predicted phases of these elements, in the same method. Most of those were relaxed by a learned potential and then loosely by DFT, which in a few left the potential's cell as it was.", "In our tests the cohesive energies of 22 transition metals missed by 0.4 eV per atom on average, and a compound carries its elements' errors in proportion.", "The states at the Fermi level are averaged over about 0.1 eV.", "A label such as Fe1 counts that element's sites, in the structure's order.", "The formation energy is relative to antiferromagnetic bcc Cr, ferromagnetic bcc Fe and fcc Al.", "Our list of phases has no other structure of this formula, so none was compared.", "r²SCAN puts the magnetic metals Cr, Fe and Co too low in energy beside many of their compounds, so one that has been made can seem unstable, most of all where that element is among its competing phases. In our tests, the formation energies of CoSb, Co₂P, Zr₂Co, HfCo₂, FeGe, FeSi and Cr₃Si lay about 0.1 to 0.2 eV per atom above measured ones, but those of Pt's alloys with Cr or Fe (CrPt₃, FePt, FePt₃ and Fe₃Pt) lay about as far below.", "r²SCAN can give a metal moments that are too large, or that the real one lacks, and can choose the wrong order."], "caution": "Some of these results are doubtful; see the notes after them.", "structure": {"cell": {"a": 7.961, "b": 3.754, "c": 8.366, "beta": 94.16}, "sites": [["Cr", "2e", 0.0484, 0.25, 0.3949], ["Fe", "2e", 0.1477, 0.25, 0.6938], ["Fe", "2e", 0.3456, 0.25, 0.2976], ["Fe", "2e", 0.5577, 0.25, 0.8926], ["Fe", "2e", 0.7536, 0.25, 0.5076], ["Fe", "2e", 0.8524, 0.25, 0.8057], ["Fe", "2e", 0.9499, 0.25, 0.102], ["Al", "2e", 0.2473, 0.25, -0.0006], ["Al", "2e", 0.4497, 0.25, 0.5988], ["Al", "2e", 0.6509, 0.25, 0.2015]], "relaxed_in": "r²SCAN", "before_relaxation": {"source": "a calculated one from the Alexandria database", "space_group": "P2_1/m", "cell": {"a": 6.971, "b": 4.006, "c": 8.511, "beta": 105.66}, "sites": [["Cr", "2e", 0.054, 0.25, 0.3967], ["Fe", "2e", 0.1398, 0.25, 0.69], ["Fe", "2e", 0.3404, 0.25, 0.3039], ["Fe", "2e", 0.5549, 0.25, 0.8975], ["Fe", "2e", 0.7629, 0.25, 0.5031], ["Fe", "2e", 0.8491, 0.25, 0.8043], ["Fe", "2e", 0.9528, 0.25, 0.1082], ["Al", "2e", 0.249, 0.25, 0.0003], ["Al", "2e", 0.4524, 0.25, 0.6016], ["Al", "2e", 0.6462, 0.25, 0.1992]]}}, "values": {"formation_energy_eV_per_atom": -0.063, "energy_above_hull_meV_per_atom": 142, "cohesive_energy_eV_per_atom": 4.29, "band_gap_eV": 0.0, "states_at_fermi_level_per_eV_per_atom": 0.56, "unenhanced_sommerfeld_coefficient_mJ_per_K2_per_mol_of_atoms": 1.33, "density_g_per_cm3": 6.23, "volume_Å3_per_atom": 12.47, "magnetic_order": "antiferromagnetic", "kind_of_order_is_decided_in_this_method": false, "net_moment_μB_per_formula_unit": 0.0, "dimensions_of_bonding": 3, "is_polar": false, "nearest_neighbours_Å": {"Fe–Fe": 2.51, "Cr–Fe": 2.52, "Fe–Al": 2.54}, "neighbours": {"Cr": "10 Fe at 2.52 to 2.67 Å and 2 Cr at 2.72 Å [cuboctahedron]", "Fe1": "3 Cr (2 at 2.52 and 1 at 2.57 Å), 4 Al (2 at 2.58, 1 at 2.59 and 1 at 2.62 Å) and 5 Fe (1 at 2.59, 2 at 2.68 and 2 at 2.69 Å) [cuboctahedron]", "Fe2": "1 Cr at 2.56 Å, 5 Al (1 at 2.56, 3 at 2.59 and 1 at 2.61 Å) and 6 Fe (2 at 2.56, 2 at 2.61 and 2 at 2.64 Å) [cuboctahedron]", "Fe3": "5 Fe (1 at 2.51, 2 at 2.61 and 2 at 2.80 Å) and 7 Al at 2.54 to 2.69 Å [cuboctahedron]", "Fe4": "3 Cr (2 at 2.55 and 1 at 2.59 Å), 5 Fe (1 at 2.56, 2 at 2.64 and 2 at 2.68 Å) and 4 Al (3 at 2.59 and 1 at 2.63 Å) [cuboctahedron]", "Fe5": "8 Fe at 2.51 to 2.59 Å, 2 Al at 2.65 Å and 2 Cr at 2.67 Å [cuboctahedron]", "Fe6": "1 Cr at 2.52 Å, 7 Fe at 2.53 to 2.70 Å and 4 Al (2 at 2.55 and 2 at 2.58 Å) [cuboctahedron]", "Al1": "10 Fe at 2.55 to 2.69 Å and 2 Al at 2.68 Å [cuboctahedron]", "Al2 and Al3": "8 Fe at 2.54 to 2.64 Å and 4 Al at 2.66 to 2.68 Å [cuboctahedron]"}, "shortest_distances_of_other_pairs_Å": {"Cr–Al": 3.45}, "lowest_mixture_of_other_formulas": [{"formula": "Fe2Al", "space_group": "P-3m1", "share_of_atoms": 0.675, "formation_energy_eV_per_atom": -0.227, "structure_is_from": "Alexandria"}, {"formula": "Fe3Al", "space_group": "R-3m", "share_of_atoms": 0.2, "formation_energy_eV_per_atom": -0.188, "structure_is_from": "our own calculations"}, {"formula": "Cr4Al", "space_group": "I4/m", "share_of_atoms": 0.125, "formation_energy_eV_per_atom": -0.113, "structure_is_from": "Alexandria"}], "energy_above_that_mixture_meV_per_atom": 142}, "notes_on_the_results": {"notes": ["The magnetic order is undecided, since the lowest states are too close to rank with confidence.", "Against the structure on which the magnetic orders were first compared, the lowest one's relaxation strains the crystal by up to 1.9% and shifts atoms by up to 0.13 Å."]}, "run_times": {"relaxation_and_ground_state": ["The learned potential PET-OMat, first guess at the structure, which DFT may not use (20 atoms): 7 s on 4 vCPUs (Intel Xeon).", "r²SCAN single point, with its SCF unconverged (20 atoms, 48 k-points, spin-polarised): 6.2 min on 4 vCPUs (Intel Xeon).", "r²SCAN single point, 3 runs (spin-polarised): from 2.6 min (20 atoms, 48 k-points) to 9.4 min (20 atoms, 200 k-points, light settings) on 16 vCPUs (Intel Xeon), summing to 17 min.", "r²SCAN relaxation, 7 runs (spin-polarised): from 31 s (20 atoms, 150 k-points, 6 steps) to 3.5 min (40 atoms, 84 k-points, 9 steps) on 16 vCPUs (Intel Xeon), summing to 12 min.", "r²SCAN single point, 71 runs: from 13 s (20 atoms, 180 k-points, light settings) to 84 s (20 atoms, 180 k-points, spin-polarised, light settings) on 16 vCPUs (Intel Xeon), summing to 46 min.", "r²SCAN single point with band energies (40 atoms, 192 k-points, bands at 148 k-points, spin-polarised): 3.4 min on 16 vCPUs (Intel Xeon).", "Together these used 21 vCPU-hours."]}}